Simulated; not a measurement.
{"step": "CHCCHCHC* → CCHCHC* + CH*", "face": "W(110)", "about": "Part of a network of reactions for the thermal atomic layer deposition of W on itself. The slab was cut from the crystal at rev-vdW-DF2's lattice (a = 3.172 Å), and is 6.7 Å thick, with its lowest 50% of atoms held. In rev-vdW-DF2's tests of this slab with Cl, CO and an adatom, a finer k-mesh than the energies' moved an energy of adsorption by up to 0.04 eV (2.1%), a wider cell (where the site was the same) by 0.010 eV (0.5%), and more held layers by 0.02 eV (0.8%), where the percentages are of those energies' mean size.", "method": "Plane-wave PAW DFT in our DFT code. rev-vdW-DF2 made the structures and vibrations, from starts that learned potentials proposed, and r²SCAN+rVV10, optB88-vdW and RPBE are single points on those structures. optB88-vdW is close kin to rev-vdW-DF2, so their agreement shows little, and RPBE has no dispersion, so it binds large fragments too weakly. A star marks what is adsorbed. Each fragment is alone in its cell on a clean face, where a film that grows is crowded and rough. Energies are electronic, with no zero-point energy unless they say so. The slab is W64, with its lowest 32 atoms held, in a cell of 1.14 nm² by 22.5 Å, with a dipole correction. Its k-mesh is 3×3 for structures and 3×3 for energies, which are extrapolated from a Gaussian smearing of 0.2 eV. Each energy had a search for lower electronic states. rev-vdW-DF2's also tested for a magnet, and the other methods have spin only where it found one. Wavenumbers are with the slab held still, so by the reduced mass the stretch of a bond to one of its atoms is too low, by up to about half where that atom is much the lighter. Reactants and products are each at their lowest found, and apart, from runs that aren't among those timed here. Atoms count as bonded within 1.22 times the sum of their covalent radii plus 0.1 Å, and hollows of different stacking aren't told apart.", "search": "The learned potential PET-MAD began 18 scans and 40 guesses with the bonds half made, and refined the lowest, which it also tried at 24 other places. Another learned potential climbed from 32 copies of the lowest tops. DFT tried 2 of the lowest paths, and a lower one may exist. Moves between sites and conformers are taken to be faster than the step. One calculator jumped between all these structures, which is the likely cause of any warning on its trajectory's energy.", "known_errors": ["Against 15 barriers of small molecules on Ru, Rh, Ir and NiAl, derived from measurements (three are those of functionals that match molecular beams, one of them RPBE), the mean absolute error was 0.41 eV (46% of the mean size) in rev-vdW-DF2, 0.50 (55%) in r²SCAN+rVV10, 0.35 (39%) in optB88-vdW and 0.16 (18%) in RPBE. On average rev-vdW-DF2 put the 7 from the gas 0.56 eV (77%) too low, the 5 splittings on the surface 0.29 eV (31%) too low and the 3 recombinations 0.28 eV (22%) too high. In rev-vdW-DF2, 29 differences between them of over 0.2 eV (0.87 on average) were 58% off, and 86% had the right sign. So rev-vdW-DF2 missed our pass mark (0.2 eV and 25%, with differences under 50% off and 85% right in sign). RPBE met it. Trends between faces are barely tested. No measured case had a halogen, a precursor or a large ligand, or was on Mo or a silicide.", "A random 162 steps were searched again on PET-MAD alone, about three times as hard and from another seed. In rev-vdW-DF2 its top was over 0.1 eV lower (about 14% of a typical barrier) in 24, and that much higher in 11. Only 10 of the lower ones were converged saddles that lead to the products, and those were at most 0.5 eV lower.", "As a test of the program alone, VASP made r²SCAN+rVV10 single points on the same structures for 1099 steps of smaller fragments without spin. Its barriers differed from our DFT code's by a mean 0.004 eV (0.6% of their mean size), and by at most 0.03."], "outcome": "The top is a saddle that was converged on DFT's forces, with a negative curvature along its mode. DFT relaxations from its two sides gave the structures before and after it. Those could stop at 0.05 eV/Å, so either may be a shelf and no true minimum.", "top_above_the_reactants_eV": {"rev-vdW-DF2": 0.93, "r²SCAN+rVV10": 0.94, "optB88-vdW": 0.95, "RPBE": 0.95, "range": "0.02 eV, 2% of their mean size (0.02 eV without RPBE)"}, "reaction_energy_eV": {"rev-vdW-DF2": -0.34, "r²SCAN+rVV10": -0.53, "optB88-vdW": -0.33, "RPBE": -0.42, "range": "0.20 eV, 49% of their mean size (0.20 eV without RPBE)", "signs": "agree"}, "rates": {"about": "By transition-state theory, at kT/h over the highest in free energy of the top and the two sides, with no tunnelling, diffusion or count of equivalent paths. Where two fragments meet, a constant is per site, and is to be multiplied by both coverages. The adsorbate's atoms vibrate harmonically on a rigid slab, with imaginary modes and those under 50 cm⁻¹ raised to that, which understates the entropy of what is loosely bound.", "°C": [200, 300, 400], "forward": {"rev-vdW-DF2_zero_point_change_to_the_top_eV": -0.1, "rev-vdW-DF2_prefactor_over_the_top_at_300_°C_per_s": "1.3e+13", "log10_rate_constant_per_s": {"rev-vdW-DF2": [4.2, 5.8, 7.0], "r²SCAN+rVV10": [4.1, 5.8, 6.9], "optB88-vdW": [4.0, 5.7, 6.9], "RPBE": [4.0, 5.7, 6.9], "range": [0.2, 0.1, 0.1], "range_without_RPBE": [0.2, 0.1, 0.1]}}, "backward": {"rev-vdW-DF2_zero_point_change_to_the_top_eV": -0.01, "rev-vdW-DF2_prefactor_over_the_top_at_300_°C_per_s": "6.5e+12", "log10_rate_constant_per_s": {"rev-vdW-DF2": [-0.7, 1.7, 3.4], "r²SCAN+rVV10": [-2.7, 0.0, 1.9], "optB88-vdW": [-0.7, 1.7, 3.4], "RPBE": [-1.7, 0.9, 2.7], "range": [2.0, 1.7, 1.5], "range_without_RPBE": [2.0, 1.7, 1.5]}}}, "in_rev-vdW-DF2": {"apart": {"CHCCHCHC*": "C to 3 W (×3); C to 1 W (×2)", "CH*": "C to 4 W", "CCHCHC*": "C to 3 W (×2); C to 1 W (×2)"}, "along_the_path": {"before": {"eV_against_the_top_on_the_structures_mesh": -0.48, "parting_C6–C7_Å": 1.5, "bonded": "C to 3 W (×3); C to 1 W (×2)"}, "top": {"eV_against_the_top_on_the_structures_mesh": 0.0, "parting_C6–C7_Å": 2.03, "bonded": "C to 3 W (×3); C to 1 W (×2)"}, "after": {"eV_against_the_top_on_the_structures_mesh": -0.87, "parting_C6–C7_Å": 3.02, "bonded": "C to 3 W (×3); C to 1 W; C to 2 W"}}, "at_the_top": {"bonds_to_the_slab_Å": {"C1–W(s)": [2.05, 2.22, 2.22], "C2–W(s)": [2.34], "C4–W(s)": [2.58], "C6–W(s)": [2.16, 2.18, 2.2], "C7–W(s)": [2.12, 2.14, 2.4]}, "own_bonds_Å": {"C1–C2": 1.43, "C2–H3": 1.1, "C2–C4": 1.45, "C4–H5": 1.1, "C4–C6": 1.44, "C7–H8": 1.1}, "bader_charge_e": -2.55, "bader_charges_e": {"C1": -0.91, "C2": -0.13, "H3": 0.05, "C4": -0.09, "H5": 0.06, "C6": -0.75, "C7": -0.85, "H8": 0.08}, "work_function_eV": {"clean": 5.02, "with_it": 4.6}, "d_band_centre_of_the_bonded_atoms_when_clean_eV": 0.0, "largest_move_of_a_slab_atom_Å": 0.13, "wavenumbers_cm-1": "416i 172 217 285 325 363 382 418 478 510 554 711 722 756 821 859 1002 1135 1185 1294 1339 3011 3016 3033", "structure_Å": "C1 0.00 0.00 1.39; C2 0.64 0.92 2.27; H3 1.35 0.61 3.05; C4 0.22 2.31 2.24; H5 0.65 3.00 2.97; C6 -0.88 2.67 1.38; C7 -1.14 4.69 1.40; H8 -1.12 4.81 2.49; W(s) -0.42 -1.55 0.11; W(s) -1.41 1.03 0.02; W(s) 1.48 1.02 0.09; W(s) 0.51 3.61 0.03; W(s) -2.36 3.59 0.07; W(s) -0.42 6.18 0.05"}}, "run_times": ["a search for a fragment's poses with the learned potential PET-MAD (72 atoms): 278 s on 16 vCPUs (AMD EPYC).", "a search for a step's saddles with the learned potential PET-MAD (72 atoms): 253 s on 16 vCPUs (AMD EPYC).", "rev-vdW-DF2 search for a saddle and its ends in our DFT code, with the learned potential PET-MAD choosing the steps, 2 runs (72 atoms): 660 to 697 s each on 16 vCPUs (AMD EPYC, Intel Xeon).", "rev-vdW-DF2 relaxation of a slab in our DFT code (64 atoms): 78 s on 16 vCPUs (Intel Xeon).", "rev-vdW-DF2 single point on a slab in our DFT code, with a search for lower electronic states, 3 runs (64 to 72 atoms): 35 to 569 s each on 16 vCPUs (AMD EPYC, Intel Xeon).", "r²SCAN+rVV10 single point on a slab in our DFT code, with a search for lower electronic states, 2 runs (64 to 72 atoms): 144 to 196 s each on 16 vCPUs (AMD EPYC, Intel Xeon).", "optB88-vdW single point on a slab in our DFT code, with a search for lower electronic states, 2 runs (64 to 72 atoms): 75 to 76 s each on 16 vCPUs (AMD EPYC).", "RPBE single point on a slab in our DFT code, with a search for lower electronic states, 2 runs (64 to 72 atoms): 36 to 213 s each on 16 vCPUs (AMD EPYC, Intel Xeon).", "searches for saddles and their ends with a learned potential, and not DFT (72 atoms): 9 s on one shared H100.", "rev-vdW-DF2 force constants of an adsorbate by finite differences in our DFT code, 2 runs (72 atoms): 651 to 709 s each on 16 vCPUs (AMD EPYC)."]}